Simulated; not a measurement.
{"formula": "Rb2SnBr6", "space_group": "Fm-3m", "property": "relaxed structure and ground state", "method": {"name": "PBE+D3", "program": "dft", "in_general": "The crystal is relaxed with density functional theory in a plane-wave PAW code, using PBE+D3, with spin. That is PBE, a GGA functional, with the D3(BJ) correction for dispersion forces. DFT starts from a learned potential's guess (PET-MAD or PET-OMat) where that lies near the starting structure, and from the starting structure too where the guess goes far. A few collinear magnetic orders are tried wherever a moment survives, and the relaxation keeps the starting symmetry unless such an order lowers it. All this is at 0 K, for perfectly ordered crystals, without zero-point energy, spin–orbit coupling or a Hubbard U."}, "structure": {"cell": {"a": 10.684}, "sites": [["Rb", "8c", 0.25, 0.25, 0.25], ["Sn", "4a", 0, 0, 0], ["Br", "24e", 0.2468, 0, 0]], "relaxed_in": "PBE+D3", "starting_structure": "a calculated one from the Materials Project", "before_relaxation": {"space_group": "Fm-3m", "cell": {"a": 10.782}, "sites": [["Rb", "8c", 0.25, 0.25, 0.25], ["Sn", "4a", 0, 0, 0], ["Br", "24e", 0.2432, 0, 0]]}}, "values": {"volume_Å3_per_atom": 33.87, "density_g_per_cm3": 4.19, "formation_energy_eV_per_atom": -1.245, "band_gap_eV": 1.12, "least_direct_gap_eV": 1.12, "magnetic_order": "none"}, "notes_on_the_results": {"notes": ["Relaxed Rb₂SnBr₆: space group Fm-3m, 9 atoms in the primitive cell, 33.87 Å³ per atom, 4.19 g/cm³", "Neighbours: Rb has 12 Br at 3.78 Å [RbBr₁₂ cuboctahedron]. Sn has 6 Br at 2.64 Å [SnBr₆ octahedron]. Br has 1 Sn at 2.64 Å and 4 Rb at 3.78 Å.", "Formation energy: −1.245 eV per atom, from bcc Rb (space group Im-3m), white Sn (space group I4_1/amd; PBE+D3 puts this form 49 meV per atom lower than grey Sn) and solid Br₂ (space group Cmce).", "Magnetism: no moments survive from a start with parallel spins.", "Band gap (PBE+D3): 1.12 eV, direct, at Γ."]}, "run_times": {"this_calculation": ["PBE+D3 single point, 2 runs (9 atoms): 4 s (3×3×3 k-mesh, spin-polarised) and 4 s (5×5×5 k-mesh) on 4 vCPUs (AMD EPYC).", "PBE+D3 relaxation (9 atoms, 3×3×3 k-mesh, 5 steps): 6 s on 4 vCPUs (AMD EPYC).", "PBE+D3 single point with band energies, 2 runs (9 atoms, 3×3×3 k-mesh): 5 s (bands at 20 k-points) and 5 s (bands at 2 k-points) on 4 vCPUs (AMD EPYC).", "s-dftd3, D3 dispersion energies at several volumes (9 atoms): 1 s on 4 vCPUs (AMD EPYC).", "Together these used 1.7 vCPU-minutes."]}}